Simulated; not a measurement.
{"formula": "Bi2O3", "space_group": "P2_1/c", "property": "the gap in a hybrid that is tuned to an exact condition in this crystal", "method": {"name": "an optimally tuned hybrid, starting from the crystal as relaxed in r²SCAN", "program": "Our DFT code; Quantum ESPRESSO 7.5 and the patched development version 8.0dev_s227 for the tuning; Wannier90 4.0.3", "run_in": "an optimally tuned hybrid with spin–orbit coupling", "in_general": "It is a PBE-based variant of Wing et al.'s hybrid (arXiv:2012.03278). Exact exchange has a share 1/ε∞ at long range. At short range it is tuned until removing an electron from a valence Wannier function costs its level's depth. Elements beyond Ni bring spin–orbit coupling. On 16 simple solids' measured cells, ours missed measured gaps by 0.13 eV on average, 0.4 at worst, allowing for omitted zero-point motion. Quantum ESPRESSO gives the energies, Wannier90 the function, pydefect the images' term and our DFT code the bands. Our own scripts find the share and the function's level and spread, and take spin–orbit coupling and off-mesh edges from a simpler hybrid.", "caveats": ["With r²SCAN's permittivity in place of a hybrid's, this version's gaps lay 0.1 eV under the published method's on average in 16 solids, and 0.3 eV under at most."]}, "notes": ["The crystal as relaxed in r²SCAN was calculated, with no atom moved, in a hybrid based on PBE whose share of exact exchange changes smoothly with the distance between electrons, from one value to another, and is half-way at 1.3 Å. That distance, set by a range parameter of 0.2 per bohr, is held fixed. Quantum ESPRESSO and Wannier90 tuned the share, and our DFT code gave the bands.", "The share at short range was tuned on a Wannier function of the topmost isolated valence bands (9 per formula unit), the one whose mean level was highest in a first trial. Its centre is at O, and its spread is 1.19 Å².", "None of the solids behind this hybrid's stated error has an element beyond Ba, so its error here may be larger."], "structure": {"cell": {"a": 5.87, "b": 8.222, "c": 7.514, "beta": 112.94}, "sites": [["Bi", "4e", 0.0239, 0.1821, 0.3623], ["Bi", "4e", 0.4589, 0.5419, 0.723], ["O", "4e", 0.232, 0.5288, 0.9911], ["O", "4e", 0.2652, 0.5478, 0.3731], ["O", "4e", 0.277, 0.1963, 0.2084]], "relaxed_in": "r²SCAN", "starting_structure": "a measured one from the Crystallography Open Database"}, "values": {"band_gap_by_the_optimally_tuned_hybrid_in_eV": 3.27, "excess_of_the_least_direct_gap_over_the_band_gap_by_the_optimally_tuned_hybrid_in_eV": 0.16, "tuned_share_of_exact_exchange_at_short_range_in_%": 19.4, "spread_of_the_Wannier_function_that_it's_tuned_on_in_Å²": 1.19}, "notes_on_the_results": {"notes": ["At long range the share is 16.9%, the inverse of the electronic permittivity, which by perturbation theory in r²SCAN is 5.92, the mean of the principal values 5.54, 5.89 and 6.33.", "In exact theory, taking an electron out of the highest filled level costs just that level's depth. A solid's bands are too spread out to show whether a hybrid obeys this, so it is asked of the function. In a cell of 60 atoms, with 0.35 eV added for the hole's periodic images, taking the electron out cost 0.06 eV more than the depth at a share of 18%, and 0.34 eV less than the depth at a share of 27%. A straight line through those gives the tuned share, 19.4%. An error of a tenth in the images' term would move that by 0.8 points.", "Band gap in the tuned hybrid, with spin–orbit coupling: 3.27 eV, indirect, from a point near k = (0.14, 0, −0.52) to a point near k = (0.3, 0, 0.22). At their nearest, the two edges' k-points lie 0.23 Å⁻¹ apart. The least direct gap is 3.43 eV, at a point near k = (0.26, 0, 0.28). Without the coupling the band gap is 3.57 eV. The change that the coupling makes was found on a coarser k-mesh. Here k is in the reciprocal axes of the conventional cell."]}, "run_times": {"this_calculation": ["Our DFT code, r²SCAN DFPT permittivity and Born charges with their ground state (20 atoms, 48 k-points, 288-point k-mesh for the field's response in a reduced basis): 5.1 min on 16 vCPUs (AMD EPYC).", "pydefect, image-charge correction: 2 s on 4 vCPUs (Intel Xeon).", "Our DFT code, PBE-based global hybrid single point with band energies, 2 runs (20 atoms, bands at 10 k-points): 2.7 min (12 k-points) and 4.8 min (36 k-points) on 16 vCPUs (Intel Xeon).", "Our DFT code, range-separated hybrid single point, 2 runs (20 atoms): 30 s (12 k-points) and 2.0 min (36 k-points) on 16 vCPUs.", "Our DFT code, PBE-based global hybrid+SOC single point with band energies (20 atoms, 12 k-points, bands at 3 k-points): 5.3 min on 32 vCPUs (AMD EPYC)."]}}